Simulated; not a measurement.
{"formula": "PdSb2O6", "space_group": "P321", "property": "band gap", "method": {"name": "HSE06, without phonons or spin–orbit coupling", "program": "dft", "known_error": "In our one test on a magnet of a 4d or 5d metal HSE06's gap was about 2 eV wider than the measured one, and in 44 magnetic insulators of 3d metals it missed by 0.7 eV on average."}, "notes": ["Whether the gap is direct is judged in the zone of the magnetic cell, which is twice as large as the crystal's primitive cell and folds its bands.", "HSE06 with spin–orbit coupling isn't set up here for magnets.", "Spin–orbit coupling, which is left out, may change this gap.", "The remaining notes are on the crystal's structure and ground state.", "Without a U, r²SCAN can turn an insulating oxide or halide with moments into a metal.", "r²SCAN can give a metal moments that are too large, or that the real one lacks, and can choose the wrong order."], "caution": "Some of these results are doubtful; see the notes after them.", "structure": {"cell": {"a": 8.947, "c": 4.506}, "sites": [["Pd", "1a", 0, 0, 0], ["Pd", "2d", "1/3", "2/3", 0.4995], ["Sb", "3e", 0.3487, 0, 0], ["Sb", "3f", 0.6826, 0, 0.5], ["O", "6g", 0.0957, 0.5595, 0.251], ["O", "6g", 0.11, 0.238, 0.2461], ["O", "6g", 0.2135, 0.4288, 0.7489]], "relaxed_in": "r²SCAN", "starting_structure": "a calculated one from the Alexandria database"}, "values": {"band_gap_eV": 0.18, "gap_type": "indirect", "least_direct_gap_eV": 0.32, "band_gap_with_spin_orbit_eV": null}, "ground_state": {"method": "r²SCAN", "program": "dft", "energy_above_hull_meV_per_atom": 90, "band_gap_eV": 0.0, "band_gap_with_spin_orbit_eV": 0.0, "magnetic_order": "antiferromagnetic", "kind_of_order_is_decided_in_this_method": false}, "notes_on_the_results": {"notes": ["HSE06 can hold up moments and open a false gap in a compound of a 4d or 5d metal that is really a metal, as many ruthenates and molybdates are.", "The remaining notes are on the crystal's structure and ground state.", "The crystal lies 90 meV per atom above another structure of this formula, one built by analogy with a form of NiSb₂O₆, in space group P4_2/mnm.", "The magnetic order is undecided, since the lowest states are too close to rank with confidence."]}, "run_times": {"this_property": ["HSE06 single point with band energies, 4 runs (54 atoms, 8 k-points, spin-polarised): from 4.8 min (bands at 5 k-points) to 5.6 min (bands at 6 k-points) on 32 vCPUs (Intel Xeon), summing to 20 min.", "PBEsol+U single point, 5 runs (54 atoms, 6 k-points, spin-polarised): 27 to 53 s each on 4 vCPUs (Intel Xeon), summing to 3.5 min.", "PBEsol+U search for the lowest filling of the orbitals (54 atoms, 6 k-points, spin-polarised, light settings): 3.2 min on 16 vCPUs (Intel Xeon).", "PBEsol+U single point (54 atoms, 6 k-points, spin-polarised): 80 s on 4 vCPUs (Intel Xeon).", "Together these used 12 vCPU-hours."]}}